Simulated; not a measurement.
{"formula": "YScW2C3", "space_group": "Cm", "property": "electric field gradients and quadrupole couplings", "method": {"name": "r²SCAN", "program": "dft", "known_error": "In our tests on 74 crystals, 83 quadrupole couplings of various elements lay typically 10% from the measured ones, and within 25% four times in five, though small ones can be far off."}, "notes": ["The gradients are for atoms at rest. Vzz is the tensor's principal value of largest size. A coupling is the size of eQVzz/h, for the isotope's tabulated quadrupole moment Q (Stone, IAEA, INDC(NDS)-0833, 2021). A site's number counts its element's sites in the structure's order.", "Spin–orbit coupling is left out, which can move the gradients at and beside W. In our tests it moved some heavy elements' by next to nothing, and Bi's in Bi₂Se₃ by over half.", "We haven't compared a gradient at W1 and W2 with measurement, so the known error doesn't cover it."], "structure": {"cell": {"a": 11.491, "b": 3.259, "c": 5.593, "beta": 111.18}, "sites": [["Y", "2a", 0, 0, 0], ["Sc", "2a", 0.2239, 0, 0.6554], ["W", "2a", 0.4524, 0, 0.4902], ["W", "2a", 0.7613, 0, 0.1447], ["C", "2a", 0.357, 0, 0.0789], ["C", "2a", 0.6106, 0, 0.8065], ["C", "2a", 0.8522, 0, 0.5559]], "relaxed_in": "r²SCAN", "starting_structure": "a calculated one from the Open Quantum Materials Database"}, "values": {"sites": {"Y": {"Vzz_1e21_V_per_m2": -3.29, "asymmetry": 0.12}, "Sc": {"Vzz_1e21_V_per_m2": 1.0, "asymmetry": 0.12, "Vzz_axis": "towards a neighbouring C", "isotope": "45Sc", "quadrupole_coupling_size_MHz": 5.33, "highest_NQR_line_MHz": 1.14}, "W1": {"Vzz_1e21_V_per_m2": -45.1, "asymmetry": 0.33}, "W2": {"Vzz_1e21_V_per_m2": -42.5, "asymmetry": 0.44}, "C1": {"Vzz_1e21_V_per_m2": -0.36, "asymmetry": 0.26}, "C2": {"Vzz_1e21_V_per_m2": -3.09, "asymmetry": 0.12}, "C3": {"Vzz_1e21_V_per_m2": -0.49, "asymmetry": 0.11}}}, "ground_state": {"method": "r²SCAN", "program": "dft", "energy_above_hull_meV_per_atom": 25, "magnetic_order": "none"}, "notes_on_the_results": {"notes": ["At Y, W1, W2, C1, C2 and C3, a coarser mesh of k-points may change the gradient by up to a quarter, or by 0.04 × 10²¹ V/m² where it is small."]}, "run_times": {"this_property": ["r²SCAN single point with electric field gradients, 2 runs (7 atoms): 18 s (2,000 k-points) and 33 s (4,500 k-points) on 16 vCPUs (AMD EPYC)."]}}